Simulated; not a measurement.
{"reaction": "[B(CF3)3]2 → 2 B(CF3)3", "what": "Splitting the dimer of tris(trifluoromethyl)borane, in the gas", "ligands": {"CF3": "trifluoromethyl"}, "about": "Each species is calculated as one uncharged molecule in vacuum, in its lowest form found, whatever its form in a real solid, liquid or vapour. Molecules are chosen to fill series, and some have never been made.", "series": ["Splitting the dimer of M(CF3)3, in the gas", "Splitting the dimer of BZ3, in the gas"], "method": {"program": "The DFT code, in Gaussian basis sets, with all electrons and scalar relativity (X2C).", "structures": "Shapes, conformers and spins were searched with the learned potential OrbMol-v2. The lowest few of each spin were then relaxed in PBE0-D3(BJ), which also gave the harmonic vibrations. That used x2c-TZVPPall on C and H, and the energies' basis on other atoms.", "energies": "Single points on those structures, each with a search for lower electronic states, in x2c-TZVPPall (quadruple zeta from K on) with added diffuse functions, and with no counterpoise correction. Open shells are unrestricted, and so is a singlet where that lowers it. Each species has the spin that is lowest in ωB97M-V, which is the main method. ωB97M(2) is a double hybrid.", "thermal_terms": "An ideal gas at 1 bar, of rigid rotors with PBE0-D3(BJ)'s unscaled harmonic vibrations. The entropy of modes under about 100 cm⁻¹ is damped by Grimme's formula. Only one conformer counts, so entropies and free energies of floppy molecules are rough. All the methods share these terms, and the spin–orbit shift.", "charges_and_bond_orders": "Intrinsic charges and spin populations come from the DFT code's own form of intrinsic atomic orbitals, and bond orders are Wiberg–Mayer indices in similar orbitals.", "spin_orbit_coupling": "Only degenerate radicals' first-order lowering is counted, from their PBE0 orbitals, or for a free atom from the DFT code's built-in PBE atom."}, "check_against_measurements": "This reaction counts as unchecked, as the check had too few cases like it. On 20 measured enthalpies of splitting dimers (halides of Li, Na, K, Al, Ga, In, Sn and Fe, and Al2Me6), ωB97M-V is off by a mean of 5 kJ/mol (3.1%), and passes the marks that were set beforehand.", "check_of_the_search": "Of 139 random reactions that were searched again, with 2.5 times the effort and other random starts, 0 of 263 species and 2 of 32 saddles came out over 4 kJ/mol lower. The largest fall in a barrier was 41 kJ/mol (13%). The reaction enthalpies moved by a mean of 0.1 kJ/mol (0.04%). That leaves out 1 whose repeat hadn't ended.", "doubts": ["Some of these results are doubtful; see the notes after them."], "products_less_reactants": {"enthalpy_at_298_K_kJ_per_mol": {"ωB97M-V": 28.6, "PBE0-D3(BJ)": 14.7, "r²SCAN-D4": 28.3, "ωB97M(2)": 26.5}, "agreement": "The 4 values agree on its sign. They span 14 kJ/mol, or 49% of ωB97M-V's.", "its_parts_kJ_per_mol": {"ωB97M-V electronic energy": 33.1, "spin–orbit shift": 0.0, "PBE0-D3(BJ) zero-point energy": -2.4, "heating to 298 K": -2.0}, "PBE0-D3(BJ)_entropy_at_298_K_J_per_mol_K": 161, "ωB97M-V_Gibbs_energy_at_1_bar_kJ_per_mol": {"298 K": -19, "500 K": -56, "700 K": -91}, "D3(BJ)_dispersion's_part_of_PBE0's_value_kJ_per_mol": 14.3}, "ceilings_on_the_rate": {"method": "A rough ceiling, as no path was searched: the equilibrium constant, times the rate at which the two products would rejoin if every collision of hard spheres 5 Å across did so, and at most kT/h. A barrier to rejoining, a change of spin or the need to line up makes the real rate lower, perhaps by powers of ten. It's the forward rate alone, in the high-pressure limit, so a small molecule at a reactor's pressure can be far slower, and a surface far faster. The rates aren't checked against measurements, and an error of 10 kJ/mol changes one 8-fold at 300 °C. The methods share their entropies, whose error can be tenfold too, and isn't in the spread.", "200 °C": "In every method it's at the cap that kT/h sets, 10^13.0 per s, so the energies don't limit it.", "300 °C": "In every method it's at the cap that kT/h sets, 10^13.1 per s, so the energies don't limit it.", "400 °C": "In every method it's at the cap that kT/h sets, 10^13.1 per s, so the energies don't limit it."}, "species": [{"species": "[B(CF3)3]2", "name": "tris(trifluoromethyl)borane dimer", "formula": "C6B2F18", "spin": "singlet", "starts_relaxed": {"by the learned potential": 40, "by DFT, until clearly higher": 4}, "in_PBE0-D3(BJ)": {"bonds_to_the_centre": [{"ligand": "CF3", "count": 6, "distances_Å": {"B–C": 1.607}, "bond_order": 0.91, "relaxed_force_constant_N_per_m": 341, "ligand's_intrinsic_charge_e": 0.01}], "angles_degrees": {"C–B–C": [119, 120, 121]}, "distance_between_the_centres_Å": 4.346, "bond_order_between_the_centres": 0.0, "centre's_charge_e": {"intrinsic": 0.28, "Bader": 1.97}, "dipole_moment_D": 3.24, "highest_filled_level_eV": -10.48, "orbital_gap_eV": 5.82, "zero_point_energy_kJ_per_mol": 250.3, "entropy_at_298_K_J_per_mol_K": 743, "strongest_harmonic_infrared_bands_[cm⁻¹,km/mol]": [[916, 254], [1165, 888], [1193, 482], [1213, 629], [1352, 360]], "atoms_Å": "B 0.000 0.000 0.000; F 1.076 -0.592 -2.167; C 1.006 0.399 -1.188; F 0.550 1.480 -1.805; F 2.239 0.609 -0.773; F -0.149 -2.386 -0.179; C -0.930 -1.299 -0.128; F -1.638 -1.231 -1.266; F -1.789 -1.460 0.875; F 0.717 2.012 1.248; C -0.086 0.948 1.292; F -1.341 1.393 1.437; F 0.242 0.232 2.377; B 2.463 -1.567 -3.220; F 4.424 -1.066 -1.778; C 3.500 -1.991 -2.059; F 2.886 -2.292 -0.900; F 4.152 -3.092 -2.468; F 4.000 -0.763 -4.864; C 2.879 -0.382 -4.227; F 3.145 0.771 -3.592; F 1.961 -0.107 -5.159; F 1.130 -3.614 -2.818; C 1.443 -2.700 -3.745; F 0.290 -2.210 -4.214; F 2.053 -3.344 -4.757"}}, {"species": "B(CF3)3", "name": "tris(trifluoromethyl)borane", "formula": "C3BF9", "spin": "singlet", "starts_relaxed": {"by the learned potential": 16, "by DFT, until clearly higher": 3}, "in_PBE0-D3(BJ)": {"bonds_to_the_centre": [{"ligand": "CF3", "count": 3, "distances_Å": {"B–C": 1.604}, "bond_order": 0.92, "relaxed_force_constant_N_per_m": 348, "ligand's_intrinsic_charge_e": -0.09}], "angles_degrees": {"C–B–C": [120]}, "centre's_charge_e": {"intrinsic": 0.27, "Bader": 1.97}, "dipole_moment_D": 0.01, "highest_filled_level_eV": -10.88, "orbital_gap_eV": 6.81, "zero_point_energy_kJ_per_mol": 124.0, "entropy_at_298_K_J_per_mol_K": 452, "strongest_harmonic_infrared_bands_[cm⁻¹,km/mol]": [[693, 98], [960, 309], [1159, 658], [1202, 524], [1362, 277]], "atoms_Å": "B 0.000 0.000 0.000; F -1.808 1.587 -0.595; C -1.554 0.392 -0.062; F -2.213 -0.523 -0.790; F -2.063 0.388 1.180; F -0.557 -2.175 1.049; C 0.447 -1.411 0.618; F 1.269 -1.199 1.658; F 1.117 -2.111 -0.311; F 1.019 2.180 0.106; C 1.107 1.017 -0.559; F 2.364 0.589 -0.452; F 0.870 1.257 -1.858"}}], "notes_on_the_results": {"doubts": ["By the learned potential, [B(CF3)3]2 has a rearranged form, with 1 C–F bond broken, that is about 141 kJ/mol lower. The values are for the intact form."], "remarks": ["The lowest dimer found is a loose pair, with no bonded bridge."]}, "run_times": ["search over shapes, conformers and spins, with the learned potential OrbMol-v2, 2 runs (13 to 26 atoms): 16 to 240 s each on 4 vCPUs (AMD EPYC).", "PBE0-D3(BJ) relaxations and vibrations, in the DFT code (26 atoms): 1,097 s on 16 vCPUs (AMD EPYC).", "single points in four functionals, with PBE0's charges and bond orders, in the DFT code (26 atoms): 232 s on 16 vCPUs (AMD EPYC).", "PBE0-D3(BJ) relaxations and vibrations, in the DFT code (13 atoms): 137 s on 8 vCPUs (AMD EPYC).", "single points in four functionals, with PBE0's charges and bond orders, in the DFT code (13 atoms): 80 s on 8 vCPUs (AMD EPYC)."]}